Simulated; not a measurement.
{"formula": "C6H14ClNO5", "space_group": "P2_1", "property": "band gap", "method": {"name": "HSE06, without phonons or spin–orbit coupling, but for the values that name the coupling", "program": "dft", "known_error": "In our tests on crystals of molecules or rare-gas atoms, HSE06's gap was 2 to 4.6 eV narrower than our G₀W₀'s and 3.8 narrower than one measured band gap, though 0.3 above one edge of absorption."}, "notes": ["HSE06's band edges were sought on its k-mesh, at points where the ground state's bands lie at or near their edges, and where its own levels pointed to a narrower gap. So a place that symmetry doesn't fix is usually taken from those bands, and is only rough.", "Coordinates of k are in the reciprocal axes of the conventional cell."], "values": {"band_gap_eV": 7.4, "gap_type": "indirect", "valence_top_at": "near k = (0.07, 0, −0.4)", "conduction_bottom_at": "near k = (0.06, 0, −0.18)", "least_direct_gap_eV": 7.43, "least_direct_gap_at": "near k = (0.07, 0, −0.4)", "band_gap_with_spin_orbit_eV": 7.4}, "structure": {"cell": {"a": 6.947, "b": 9.087, "c": 7.634, "beta": 111.44}, "sites": [["C", "2a", 0.005, 0, 0.4309], ["C", "2a", 0.1009, 0.7715, 0.0743], ["C", "2a", 0.1527, 0.8861, 0.2281], ["C", "2a", 0.2088, 0.9857, 0.598], ["C", "2a", 0.3587, 0.8575, 0.3894], ["C", "2a", 0.3942, 0.9779, 0.5371], ["H", "2a", 0.0476, 0.2988, 0.0351], ["H", "2a", 0.1262, 0.4821, 0.5241], ["H", "2a", 0.1462, 0.6551, 0.7294], ["H", "2a", 0.1045, 0.122, 0.767], ["H", "2a", 0.1586, 0.9934, 0.1642], ["H", "2a", 0.215, 0.5787, 0.1954], ["H", "2a", 0.2206, 0.7727, 0.013], ["H", "2a", 0.2027, 0.8854, 0.6744], ["H", "2a", 0.2539, 0.208, 0.6671], ["H", "2a", 0.3606, 0.1003, 0.8503], ["H", "2a", 0.3505, 0.751, 0.454], ["H", "2a", 0.4109, 0.0828, 0.4735], ["H", "2a", 0.4291, 0.3635, 0.245], ["H", "2a", 0.4698, 0.4418, 0.7389], ["O", "2a", -0.0017, 0.1397, 0.3531], ["O", "2a", 0.0112, 0.3861, 0.6995], ["O", "2a", 0.0804, 0.6271, 0.1388], ["O", "2a", 0.4205, 0.4581, 0.3036], ["O", "2a", 0.4758, 0.3485, 0.6764], ["N", "2a", 0.2332, 0.1113, 0.7275], ["Cl", "2a", 0.4765, 0.6594, 0.8493]], "relaxed_in": "r²SCAN+rVV10", "starting_structure": "a measured one from the Crystallography Open Database"}, "ground_state": {"method": "r²SCAN+rVV10", "program": "dft", "energy_above_hull_meV_per_atom": 180, "band_gap_eV": 6.17, "magnetic_order": "none"}, "notes_on_the_results": {"notes": ["At their nearest, the two edges' k-points lie 0.19 Å⁻¹ apart.", "Spin–orbit coupling doesn't change the gap in r²SCAN on this structure, and so is taken not to change HSE06's."]}, "run_times": {"this_property": ["HSE06 single point with band energies (54 atoms, 12 k-points, bands at 8 k-points): 34 s on 16 vCPUs (AMD EPYC).", "r²SCAN single point, 2 runs (54 atoms): 10 s (24 k-points) and 16 s (90 k-points) on 16 vCPUs (AMD EPYC).", "r²SCAN single point with band energies, 3 runs (54 atoms, 24 k-points): from 10 s (bands at 29 k-points) to 32 s (bands at 72 k-points) on 16 vCPUs (AMD EPYC), summing to 65 s.", "r²SCAN+SOC single point with band energies (54 atoms, 24 k-points, with a search for the band edges over many further k-points): 2.1 min on 16 vCPUs (AMD EPYC).", "Together these used 67 vCPU-minutes.", "Of these, the runs added for a study of the band edges with spin–orbit coupling (methods run: r²SCAN, r²SCAN+SOC) used 58 vCPU-minutes.", "A calculation may also rest on runs that weren't added for it."]}}